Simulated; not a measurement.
{"formula": "Ag6CoF12", "space_group": "P-1", "property": "phonon spectrum", "method": {"name": "harmonic phonons by finite displacements in r²SCAN+U", "program": "The DFT code for the forces and phonopy 4.13 for the interpolation, with our own scripts for the force constants and sums", "known_error": "In our tests on crystals that r²SCAN makes magnetic metals, the highest optical frequency at Γ, without any longitudinal shift, was typically 4% from the measured one and at worst 19% (12 crystals), but it gave a stable ferromagnet (hcp Co) a large imaginary mode in two programs."}, "notes": ["The force constants are from frozen waves at 8 distinct wavevectors, on a superlattice that is at least 13 Å across. The softest waves were calculated again with more k-points.", "The electrons are smeared by 0.15 eV, which weakens any anomaly that comes from the Fermi surface.", "The sums over the modes are given whether or not the crystal survives to each temperature, and leave out anharmonicity, thermal expansion, the electrons' part and the spins' part.", "The forces are those of its calculated ferrimagnetic order at 0 K.", "The k-points can move a metal's low modes far: in our tests a denser mesh raised one by half in one metal, and made a large imaginary one real in another.", "An instability that the Fermi surface causes between the calculated wavevectors could be missed, as could a weak one to a uniform strain.", "The Debye temperature is that of a Debye spectrum with the same mean frequency, and can lie far from the usual one, which rests on the sound waves.", "The dispersion's lines are in the reciprocal axes of the conventional cell, and run from Γ up to the wave that doubles the primitive cell. A point with * is interpolated, which is least sure for the lowest branches, and can make a real mode imaginary.", "Wavevectors q are in the reciprocal axes of the conventional cell.", "The remaining notes are on the crystal's structure and ground state.", "r²SCAN+U can choose the wrong magnetic order, or give one to a crystal that really has none.", "With a U, an order of the d orbitals can distort a crystal far more than it really does."], "caution": "Some of these results are doubtful; see the notes after them.", "structure": {"cell": {"a": 6.581, "b": 6.588, "c": 6.616, "alpha": 99.61, "beta": 100.1, "gamma": 100.07}, "sites": [["Ag", "2i", 0.1427, 0.2931, 0.5889], ["Ag", "2i", 0.2974, 0.5998, 0.1397], ["Ag", "2i", 0.4003, 0.8582, 0.7046], ["Co", "1a", 0, 0, 0], ["F", "2i", 0.0184, 0.9334, 0.7054], ["F", "2i", 0.0672, 0.2847, 0.9856], ["F", "2i", 0.1626, 0.627, 0.4223], ["F", "2i", 0.2949, 0.9809, 0.0679], ["F", "2i", 0.3686, 0.5664, 0.8195], ["F", "2i", 0.4196, 0.164, 0.6125]], "relaxed_in": "r²SCAN+U (U = 2.3 eV on Co)", "starting_structure": "a calculated one from the Alexandria database"}, "values": {"has_imaginary_modes": false, "highest_frequency_cm-1": 497, "optical_frequencies_at_gamma_cm-1": [47, 51, 54, 55, 65, 69, 74, 75, 80, 83, 84, 88, 94, 99, 106, 110, 116, 116, 123, 131, 132, 134, 143, 152, 166, 172, 174, 180, 182, 185, 200, 203, 210, 225, 230, 233, 244, 246, 251, 254, 271, 287, 300, 302, 303, 325, 332, 360, 368, 379, 398, 420, 482, 497], "frequencies_at_zone_boundary_cm-1": {"q = (0, 0, 1/2)": [30, 37, 44, 46, 51, 56, 62, 66, 69, 72, 74, 75, 82, 86, 89, 90, 100, 102, 109, 112, 112, 121, 129, 137, 148, 150, 164, 165, 169, 173, 180, 180, 182, 195, 204, 207, 213, 225, 230, 245, 247, 256, 262, 270, 287, 291, 305, 307, 335, 335, 353, 370, 370, 406, 427, 481, 496], "q = (1/2, 0, 1/2)": [30, 37, 47, 52, 54, 55, 58, 64, 71, 73, 78, 82, 82, 85, 87, 95, 96, 101, 114, 117, 119, 120, 124, 134, 139, 156, 158, 162, 170, 174, 184, 184, 192, 193, 206, 209, 217, 219, 233, 239, 241, 249, 250, 275, 288, 298, 299, 306, 324, 341, 348, 366, 380, 420, 430, 482, 495], "q = (1/2, 1/2, 1/2)": [32, 44, 46, 48, 51, 58, 65, 66, 68, 68, 72, 77, 81, 85, 88, 104, 107, 109, 113, 114, 115, 125, 130, 133, 144, 158, 163, 167, 168, 171, 176, 183, 193, 199, 204, 209, 214, 220, 230, 233, 239, 246, 248, 286, 292, 302, 304, 305, 316, 327, 349, 364, 384, 423, 430, 491, 494], "q = (1/2, 0, 0)": [34, 35, 44, 47, 49, 53, 62, 67, 67, 71, 74, 76, 87, 87, 94, 95, 100, 108, 111, 111, 116, 117, 126, 130, 151, 151, 156, 162, 168, 171, 178, 186, 192, 197, 207, 209, 218, 227, 228, 239, 244, 250, 254, 263, 288, 289, 303, 307, 323, 336, 366, 373, 376, 406, 426, 482, 496], "q = (1/2, 1/2, 0)": [34, 44, 46, 51, 52, 57, 60, 65, 67, 69, 80, 84, 84, 86, 94, 95, 97, 100, 110, 117, 118, 126, 130, 140, 148, 154, 156, 162, 165, 178, 179, 187, 187, 203, 204, 205, 222, 226, 228, 233, 236, 249, 255, 273, 286, 292, 303, 309, 315, 329, 358, 376, 378, 408, 428, 492, 494], "q = (0, 1/2, 0)": [34, 36, 38, 45, 53, 56, 63, 66, 70, 71, 71, 72, 82, 91, 93, 94, 100, 110, 110, 111, 120, 124, 132, 132, 153, 154, 162, 169, 169, 173, 174, 183, 187, 194, 198, 209, 212, 218, 231, 242, 242, 250, 259, 281, 288, 294, 299, 303, 323, 332, 364, 366, 378, 401, 420, 492, 495], "q = (0, 1/2, 1/2)": [38, 41, 47, 49, 53, 57, 57, 58, 65, 70, 76, 77, 86, 88, 93, 94, 102, 103, 107, 113, 115, 125, 131, 135, 139, 154, 156, 166, 168, 176, 180, 183, 192, 193, 200, 208, 217, 218, 232, 244, 247, 253, 256, 277, 289, 290, 301, 305, 327, 333, 351, 369, 373, 409, 428, 492, 495]}, "dispersion_cm-1": {"(ζ, 0, 0)": {"ζ = 0": [0, 0, 0, 47, 51, 54, 55, 65, 69, 74, 75, 80, 83, 84, 88, 94, 99, 106, 110, 116, 116, 123, 131, 132, 134, 143, 152, 166, 172, 174, 180, 182, 185, 200, 203, 210, 225, 230, 233, 244, 246, 251, 254, 271, 287, 300, 302, 303, 325, 332, 360, 368, 379, 398, 420, 482, 497], "ζ = 1/4*": [19, 23, 43, 47, 52, 54, 61, 62, 68, 70, 74, 76, 80, 83, 96, 99, 102, 103, 107, 110, 117, 119, 126, 130, 144, 147, 160, 165, 174, 176, 178, 181, 185, 199, 201, 214, 220, 227, 231, 238, 247, 250, 254, 266, 287, 296, 302, 307, 325, 332, 364, 370, 377, 404, 422, 482, 497], "ζ = 1/2": [34, 35, 44, 47, 49, 53, 62, 67, 67, 71, 74, 76, 87, 87, 94, 95, 100, 108, 111, 111, 116, 117, 126, 130, 151, 151, 156, 162, 168, 171, 178, 186, 192, 197, 207, 209, 218, 227, 228, 239, 244, 250, 254, 263, 288, 289, 303, 307, 323, 336, 366, 373, 376, 406, 426, 482, 496]}, "(0, ζ, 0)": {"ζ = 0": [0, 0, 0, 47, 51, 54, 55, 65, 69, 74, 75, 80, 83, 84, 88, 94, 99, 106, 110, 116, 116, 123, 131, 132, 134, 143, 152, 166, 172, 174, 180, 182, 185, 200, 203, 210, 225, 230, 233, 244, 246, 251, 254, 271, 287, 300, 302, 303, 325, 332, 360, 368, 379, 398, 420, 482, 497], "ζ = 1/4*": [19, 22, 42, 47, 51, 56, 60, 63, 68, 73, 73, 78, 81, 81, 92, 97, 101, 109, 110, 115, 118, 122, 128, 132, 141, 149, 159, 168, 170, 175, 181, 183, 186, 194, 203, 210, 218, 221, 231, 242, 247, 251, 256, 274, 286, 299, 302, 305, 324, 330, 360, 369, 378, 400, 420, 486, 497], "ζ = 1/2": [34, 36, 38, 45, 53, 56, 63, 66, 70, 71, 71, 72, 82, 91, 93, 94, 100, 110, 110, 111, 120, 124, 132, 132, 153, 154, 162, 169, 169, 173, 174, 183, 187, 194, 198, 209, 212, 218, 231, 242, 242, 250, 259, 281, 288, 294, 299, 303, 323, 332, 364, 366, 378, 401, 420, 492, 495]}, "(0, 0, ζ)": {"ζ = 0": [0, 0, 0, 47, 51, 54, 55, 65, 69, 74, 75, 80, 83, 84, 88, 94, 99, 106, 110, 116, 116, 123, 131, 132, 134, 143, 152, 166, 172, 174, 180, 182, 185, 200, 203, 210, 225, 230, 233, 244, 246, 251, 254, 271, 287, 300, 302, 303, 325, 332, 360, 368, 379, 398, 420, 482, 497], "ζ = 1/4*": [19, 23, 43, 45, 52, 54, 61, 64, 66, 71, 74, 77, 82, 86, 90, 96, 101, 102, 105, 113, 119, 123, 125, 132, 140, 151, 158, 166, 172, 172, 180, 181, 186, 192, 204, 211, 219, 226, 233, 241, 250, 254, 258, 269, 287, 297, 303, 305, 329, 335, 359, 363, 376, 404, 423, 481, 497], "ζ = 1/2": [30, 37, 44, 46, 51, 56, 62, 66, 69, 72, 74, 75, 82, 86, 89, 90, 100, 102, 109, 112, 112, 121, 129, 137, 148, 150, 164, 165, 169, 173, 180, 180, 182, 195, 204, 207, 213, 225, 230, 245, 247, 256, 262, 270, 287, 291, 305, 307, 335, 335, 353, 370, 370, 406, 427, 481, 496]}}, "density_of_states": {"bin_width_cm-1": 25, "percent_of_modes": [1, 6, 12, 10, 10, 6, 8, 8, 7, 7, 3, 5, 5, 2, 4, 1, 2, 1, 0, 4]}, "mean_frequency_cm-1": 189, "mean_frequency_by_element_cm-1": {"Ag": 111, "Co": 267, "F": 222}, "debye_temperature_of_the_mean_frequency_K": 363, "widest_gap_cm-1": 51, "branch_groups": [{"branches": 53, "range_cm-1": [0, 384], "kinetic_energy_percent": {"F": 62, "Ag": 34}}, {"branches": 2, "range_cm-1": [398, 430], "kinetic_energy_percent": {"F": 75, "Co": 24}}, {"branches": 2, "range_cm-1": [481, 497], "kinetic_energy_percent": {"F": 83, "Co": 16}}], "zero_point_energy_meV_per_atom": 35.2, "vibrational_free_energy_meV_per_atom": {"50 K": 34, "100 K": 30, "200 K": 10, "298 K": -20, "600 K": -155, "1000 K": -392}, "vibrational_entropy_J_per_K_mol_atoms": {"50 K": 4.8, "100 K": 12.6, "200 K": 25.1, "298 K": 33.8, "600 K": 50.4, "1000 K": 63.0}, "isochoric_heat_capacity_J_per_K_mol_atoms": {"50 K": 7.8, "100 K": 14.7, "200 K": 20.8, "298 K": 22.8, "600 K": 24.4, "1000 K": 24.7}, "isochoric_specific_heat_at_298_K_J_per_g_K": 0.464, "mean_on_site_force_constant_N_per_m": {"Ag": 116, "Co": 312, "F": 70}, "rms_displacement_along_one_axis_at_298_K_Å": {"Ag": 0.13, "Co": 0.101, "F": 0.163}, "rms_displacement_along_one_axis_at_0_K_Å": {"Ag": 0.046, "Co": 0.042, "F": 0.075}, "rms_displacement_by_axis_at_298_K_Å": {"Ag": {"a": 0.133, "b": 0.133, "c": 0.133}, "Co": {"a": 0.102, "b": 0.103, "c": 0.101}, "F": {"a": 0.162, "b": 0.162, "c": 0.165}}}, "ground_state": {"method": "r²SCAN+U", "program": "dft", "energy_above_hull_meV_per_atom": 3, "magnetic_order": "ferrimagnetic"}, "notes_on_the_results": {"notes": ["The zone's boundary is listed only where a wave doubles the cell. The softest mode there has 76% of its kinetic energy on Ag and 24% on F. F moves furthest.", "It's calculated as a metal, without LO–TO splitting, so if the real crystal has a gap, the top of each band of modes may be too low.", "Its d or f orbitals are ordered, and how its modes split depends on which of their states the search found.", "The remaining notes are on the crystal's structure and ground state.", "The crystal's relaxation began in space group R-3 with 19 atoms in the primitive cell, and didn't keep that symmetry.", "The crystal comes out as a metal with its U, which suits insulators: a U favours moments, and an order of charges or orbitals that would open a gap can be missed."]}, "run_times": {"this_property": ["r²SCAN+U single point, 392 runs (spin-polarised): from 34 s (19 atoms, 192 k-points) to 19 min (38 atoms, 192 k-points) on 16 vCPUs, summing to 31 h.", "phonopy, phonon spectrum and thermal properties from given force constants (19 atoms): 2 s on 4 vCPUs (AMD EPYC).", "phonopy, phonon density of states from given force constants (19 atoms): 2 s on 4 vCPUs (AMD EPYC).", "phonopy, phonon dispersion from given force constants (19 atoms): 1 s on 4 vCPUs (AMD EPYC).", "Together these used 497 vCPU-hours."]}}